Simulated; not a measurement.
{"formula": "CuSc2(P2O7)2", "space_group": "P2_1/c", "property": "band gap", "method": {"name": "HSE06, without phonons or spin–orbit coupling", "program": "dft", "known_error": "In our tests on nine magnetic oxides of copper, HSE06's gap was always wider than the measured one, by 1.4 eV on average."}, "notes": ["The least direct gap is taken within one spin.", "Excitations within a partly filled d shell can absorb light far below this gap.", "Coordinates of k are in the reciprocal axes of the conventional cell.", "The remaining notes are on the crystal's structure and ground state.", "r²SCAN can choose the wrong magnetic order, or give one to a crystal that really has none."], "caution": "The crystal's structure or ground state is in some doubt; see the notes after the results.", "values": {"band_gap_eV": 4.14, "gap_type": "between opposite spins", "valence_top_at": "Γ", "conduction_bottom_at": "zone-boundary point k = (0.5, 0, 0)", "least_direct_gap_eV": 4.27, "least_direct_gap_at": "zone-boundary point k = (0.5, 0, 0)", "sizes_of_the_largest_moments_within_atomic_spheres_μB": {"Cu": 0.77}}, "structure": {"cell": {"a": 6.743, "b": 5.387, "c": 17.124, "beta": 110.89}, "sites": [["Cu", "2a", 0, 0, 0], ["Sc", "4e", 0.2162, 0.2551, 0.8804], ["P", "4e", 0.1164, 0.2456, 0.1664], ["P", "4e", 0.444, 0.239, 0.5943], ["O", "4e", 0.006, 0.5336, 0.8798], ["O", "4e", 0.0323, 0.0031, 0.1162], ["O", "4e", 0.129, 0.2157, 0.255], ["O", "4e", 0.2508, 0.2036, 0.0137], ["O", "4e", 0.3552, 0.2329, 0.6694], ["O", "4e", 0.3933, 0.5581, 0.3859], ["O", "4e", 0.4713, 0.0166, 0.4106]], "relaxed_in": "r²SCAN", "starting_structure": "a guess, made by putting other elements into another crystal's structure, and relaxing or resizing it with learned potentials"}, "ground_state": {"method": "r²SCAN", "program": "dft", "energy_above_hull_meV_per_atom": 0, "band_gap_eV": 1.9, "magnetic_order": "ferromagnetic", "kind_of_order_is_decided_in_this_method": false}, "notes_on_the_results": {"notes": ["The valence top is in the majority spin, and the conduction bottom in the other.", "The remaining notes are on the crystal's structure and ground state.", "The magnetic order is undecided, since the lowest states are too close to rank with confidence.", "The gap depends on the order: in r²SCAN and on the same k-points, another state, with opposed spins and no net moment, has a gap that is 0.09 eV wider."]}, "run_times": {"this_property": ["HSE06 single point with band energies (42 atoms, 12 k-points, bands at 6 k-points, spin-polarised): 83 s on 16 vCPUs (AMD EPYC)."]}}